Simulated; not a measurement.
{"material": "amorphous Ge₂₉Sb₁₈Se₅₃", "nominal_atomic_percent": {"Ge": 29.0, "Sb": 18.0, "Se": 53.0}, "how_its_cells_were_made": "A learned potential (a NEP) cooled 6 melts of about 100 atoms (starting temperature 1200 K) at 0.7 K/ps, under 0.3 GPa, and another, PET-MAD, annealed them. VASP, in r²SCAN+rVV10 without spin, then relaxed each glass's atoms and volume at 0 K. The melts were cooled under a load, which was chosen to bring six trial glasses near their measured densities. So fast a quench leaves more disorder than a real glass has, and the composition may really crystallise or unmix.", "cell": "Number 6 of 6. One cell's values scatter about the glass's.", "atoms_in_the_cell": {"Ge": 29, "Sb": 18, "Se": 53}, "structure": {"method": "A learned potential's quench, last relaxed in r²SCAN+rVV10 by our DFT code.", "cubic_cell_side_angstrom": 14.374, "positions_angstrom": {"Ge": [[5.79, 3.6, 5.18], [10.04, 3.98, 4.64], [4.88, 5.4, 9.94], [1.15, 10.35, 5.18], [9.54, 7.24, 3.19], [10.65, 11.66, 7.67], [2.11, 14.17, 10.94], [10.62, 3.31, 12.04], [7.75, 3.63, 3.67], [13.74, 11.31, 8.74], [0.67, 8.86, 10.92], [13.97, 3.48, 9.57], [6.44, 11.83, 2.95], [3.99, 2.53, 10.87], [13.31, 0.55, 13.02], [0.85, 12.16, 10.51], [1.57, 12.43, 14.1], [2.43, 1.22, 7.21], [3.92, 6.98, 11.76], [7.49, 3.14, 8.46], [10.8, 4.7, 8.53], [13.49, 13.7, 2.28], [9.11, 10.63, 12.91], [13.64, 3.09, 6.18], [4.22, 5.03, 6.48], [0.09, 7.32, 14.02], [3.35, 6.31, 1.23], [5.63, 1.36, 2.06], [1.14, 2.38, 2.96]], "Sb": [[3.18, 13.49, 4.26], [14.35, 5.17, 12.33], [9.44, 12.77, 1.24], [3.44, 2.33, 13.54], [7.13, 7.93, 10.94], [9.87, 14.22, 10.88], [11.82, 2.01, 4.48], [8.38, 14.01, 6.93], [5.83, 10.37, 10.8], [10.9, 6.72, 12.73], [5.69, 8.94, 13.24], [2.13, 11.13, 2.81], [2.04, 7.37, 6.59], [7.02, 5.4, 1.79], [9.21, 11.29, 3.78], [13.98, 5.62, 3.06], [13.8, 12.17, 6.22], [5.3, 9.54, 5.34]], "Se": [[6.17, 3.5, 10.87], [10.57, 9.31, 2.78], [2.15, 13.14, 7.0], [11.02, 11.43, 14.03], [11.35, 0.19, 1.64], [9.66, 8.82, 11.37], [10.91, 6.21, 4.86], [13.07, 3.13, 2.42], [9.08, 5.1, 11.75], [13.14, 5.02, 7.51], [0.12, 0.3, 4.21], [6.04, 5.95, 7.92], [3.87, 6.91, 4.81], [5.95, 2.2, 14.23], [7.74, 9.9, 0.28], [2.39, 10.49, 11.18], [4.31, 2.79, 3.44], [7.26, 7.08, 3.84], [11.78, 10.31, 6.15], [0.69, 1.61, 11.52], [3.92, 5.11, 13.38], [2.95, 9.88, 6.84], [4.85, 9.84, 2.84], [1.34, 4.81, 1.29], [3.81, 0.52, 9.45], [9.84, 3.0, 6.85], [12.18, 4.03, 13.66], [12.59, 6.3, 10.74], [2.14, 8.28, 0.3], [2.92, 4.0, 9.35], [8.04, 12.22, 11.49], [5.94, 1.93, 6.92], [13.51, 9.12, 12.73], [1.28, 3.76, 5.12], [5.49, 12.28, 5.29], [13.9, 12.48, 12.5], [11.52, 2.62, 9.88], [11.63, 11.42, 9.85], [9.36, 1.45, 12.83], [3.41, 13.71, 12.85], [7.79, 0.58, 9.34], [1.72, 6.75, 10.58], [13.71, 11.4, 2.42], [7.85, 1.3, 2.94], [12.82, 7.28, 1.37], [4.45, 13.71, 1.79], [14.27, 1.51, 7.93], [0.59, 0.29, 0.6], [10.98, 13.99, 7.22], [0.12, 8.18, 5.03], [14.13, 8.96, 8.74], [9.56, 5.79, 1.28], [8.31, 11.47, 7.63]]}}, "density": {"method": "The volume that VASP's r²SCAN+rVV10 gave after the learned potential's quench.", "known_error": "It was about 4% under the measured density in 32 chalcogenide glasses and films.", "g_per_cm3": 4.74}, "thermal_conductivity": {"method": "Calculated by the harmonic theory of Allen and Feldman, in r²SCAN+rVV10 without spin, by our plane-wave PAW DFT code. That relaxed the cell's atoms again at its volume, to 0.003 eV/Å, and found its force constants by perturbation theory, at 300 eV and Γ. They were interpolated to 4×4×4 wavevectors, with the long-ranged forces of the Born charges. A mode's diffusivity sums its couplings to the others by the heat flux, and we gave that sum's delta function a Gaussian's standard deviation of 0.38 meV, which is four spacings of the lower half of the modes. The modes have Bose–Einstein statistics, and the structure is frozen at every temperature. Anharmonicity, the long free paths of sound waves, any electrons' heat and a film's interfaces are left out.", "known_error": "It usually reads low, and it failed its check on changes. For about 35 chalcogenide glasses and films at room temperature, it gave a median of about 0.75 of the measured value, and 0.6 to 1.15 for eight in ten. Most bulk selenides read about 0.7, as did Ge₂Sb₂Te₅, the best-measured film, while one laboratory's films and two Te-rich glasses mostly read high. It followed the changes among bulk Ge–Ga–Se glasses, but among like tellurides it did worse than assuming none. Other temperatures are unchecked, and many such glasses soften or crystallise below 600 K.", "at_300_k_w_per_m_k": 0.164, "along_x_y_and_z_at_300_k_w_per_m_k": [0.158, 0.176, 0.157], "by_temperature_w_per_m_k": {"100 K": 0.148, "150 K": 0.157, "200 K": 0.161, "250 K": 0.163, "300 K": 0.164, "400 K": 0.165, "500 K": 0.165, "600 K": 0.165}}, "dielectric_response": {"method": "Perturbation theory in r²SCAN+rVV10 by our DFT code, on one shifted k-point, with the ions' part from the harmonic modes at Γ. One soft mode can dominate that part in a cell.", "known_error": "These weren't checked against measurements, and defect levels in a quenched cell's gap can inflate them. In 99 chalcogenide cells the electronic constant was a median 6% above that of a method in VASP, and the static one 9%. In this cell, the program warned that the k-points may be too few for this response.", "electronic_dielectric_constant": 11.8, "static_dielectric_constant": 43.5, "mean_born_charges_e": {"Ge": 2.23, "Sb": 2.13, "Se": -1.94}}, "run_times": ["r²SCAN+rVV10 relaxation, perturbation theory with a field and Allen–Feldman sums in our DFT code (100 atoms): 1,066 s on 16 vCPUs (AMD EPYC)."]}